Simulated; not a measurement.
{"step": "Ta(Cp)* → Ta* + (Cp)*", "abbreviations": {"Cp": "cyclopentadienyl, C5H5"}, "face": "Al₃Ta(110)", "about": "Part of a network of reactions for the thermal atomic layer deposition of Al3Ta on itself. The slab was cut from the crystal at rev-vdW-DF2's lattice (a = 3.846, c = 8.550 Å), and is 8.1 Å thick, with its lowest 57% of atoms held and Al outermost. In rev-vdW-DF2 it had the lowest surface energy of 23 endings of 9 low-index faces that aren't polar, each in its smallest cell, at chemical potentials midway between those of the film's equilibria with its two neighbouring solids. In rev-vdW-DF2's tests of this slab with Cl, CO and an adatom, a finer k-mesh than the energies' moved an energy of adsorption by up to 0.01 eV (0.7%), a wider cell (where the site was the same) by 0.01 eV (0.6%), and more held layers by 0.04 eV (2.3%), where the percentages are of those energies' mean size.", "method": "Plane-wave PAW DFT in our DFT code. rev-vdW-DF2 made the structures and vibrations, from starts that learned potentials proposed, and r²SCAN+rVV10, optB88-vdW and RPBE are single points on those structures. optB88-vdW is close kin to rev-vdW-DF2, so their agreement shows little, and RPBE has no dispersion, so it binds large fragments too weakly. A star marks what is adsorbed. Each fragment is alone in its cell on a clean face, where a film that grows is crowded and rough. Energies are electronic, with no zero-point energy unless they say so. The slab is Al66Ta18, with its lowest 48 atoms held, in a cell of 1.40 nm² by 25 Å, with a dipole correction. Its k-mesh is 2×2 shifted for structures and 3×3 for energies, which are extrapolated from a Gaussian smearing of 0.2 eV. Each energy had a search for lower electronic states. rev-vdW-DF2's also tested for a magnet, and the other methods have spin only where it found one. Wavenumbers are with the slab held still, so by the reduced mass the stretch of a bond to one of its atoms is too low, by up to about half where that atom is much the lighter. Reactants and products are each at their lowest found, and apart, from runs that aren't among those timed here. Atoms count as bonded within 1.22 times the sum of their covalent radii plus 0.1 Å, and hollows of different stacking aren't told apart.", "search": "The learned potential PET-MAD began 32 scans, and refined the lowest, which it also tried at 24 other places. Another learned potential climbed from 32 copies of the lowest tops. DFT tried 3 of the lowest paths, and a lower one may exist. Moves between sites and conformers are taken to be faster than the step. One calculator jumped between all these structures, which is the likely cause of any warning on its trajectory's energy.", "known_errors": ["Against 15 barriers of small molecules on Ru, Rh, Ir and NiAl, derived from measurements (three are those of functionals that match molecular beams, one of them RPBE), the mean absolute error was 0.41 eV (46% of the mean size) in rev-vdW-DF2, 0.50 (55%) in r²SCAN+rVV10, 0.35 (39%) in optB88-vdW and 0.16 (18%) in RPBE. On average rev-vdW-DF2 put the 7 from the gas 0.56 eV (77%) too low, the 5 splittings on the surface 0.29 eV (31%) too low and the 3 recombinations 0.28 eV (22%) too high. In rev-vdW-DF2, 29 differences between them of over 0.2 eV (0.87 on average) were 58% off, and 86% had the right sign. So rev-vdW-DF2 missed our pass mark (0.2 eV and 25%, with differences under 50% off and 85% right in sign). RPBE met it. Trends between faces are barely tested. No measured case had a halogen, a precursor or a large ligand, or was on Mo or a silicide.", "In all 26 whole reactions that were checked against tabulated enthalpies (of metal halides, carbonyls and RuO₄), all four methods put the way from the gaseous precursor to the film too far uphill, by a mean 1.6 to 1.9 eV a molecule (47% to 57% of the mean size). Their spread doesn't show this error, and how it's shared among the steps is unknown.", "A random 162 steps were searched again on PET-MAD alone, about three times as hard and from another seed. In rev-vdW-DF2 its top was over 0.1 eV lower (about 14% of a typical barrier) in 24, and that much higher in 11. Only 10 of the lower ones were converged saddles that lead to the products, and those were at most 0.5 eV lower.", "As a test of the program alone, VASP made r²SCAN+rVV10 single points on the same structures for 1099 steps of smaller fragments without spin. Its barriers differed from our DFT code's by a mean 0.004 eV (0.6% of their mean size), and by at most 0.03."], "outcome": "The top is a saddle that was converged on DFT's forces, with a negative curvature along its mode. DFT relaxations from its two sides gave the structures before and after it. Those could stop at 0.05 eV/Å, so either may be a shelf and no true minimum.", "top_above_the_reactants_eV": {"rev-vdW-DF2": 2.62, "r²SCAN+rVV10": 3.02, "optB88-vdW": 2.51, "RPBE": 2.71, "range": "0.51 eV, 19% of their mean size (0.51 eV without RPBE)"}, "reaction_energy_eV": {"rev-vdW-DF2": 2.09, "r²SCAN+rVV10": 2.49, "optB88-vdW": 2.02, "RPBE": 2.18, "range": "0.47 eV, 21% of their mean size (0.47 eV without RPBE)", "signs": "agree"}, "rates": {"about": "By transition-state theory, at kT/h over the highest in free energy of the top and the two sides, with no tunnelling, diffusion or count of equivalent paths. Where two fragments meet, a constant is per site, and is to be multiplied by both coverages. The adsorbate's atoms vibrate harmonically on a rigid slab, with imaginary modes and those under 50 cm⁻¹ raised to that, which understates the entropy of what is loosely bound.", "°C": [200, 300, 400], "forward": {"rev-vdW-DF2_zero_point_change_to_the_top_eV": -0.07, "rev-vdW-DF2_prefactor_over_the_top_at_300_°C_per_s": "6.4e+12", "log10_rate_constant_per_s": {"rev-vdW-DF2": [-14.4, -9.6, -6.2], "r²SCAN+rVV10": [-18.6, -13.1, -9.2], "optB88-vdW": [-13.3, -8.7, -5.4], "RPBE": [-15.4, -10.4, -6.9], "range": [5.3, 4.4, 3.8], "range_without_RPBE": [5.3, 4.4, 3.8]}}, "backward": {"rev-vdW-DF2_zero_point_change_to_the_top_eV": -0.03, "rev-vdW-DF2_prefactor_over_the_top_at_300_°C_per_s": "2.9e+12", "log10_rate_constant_per_s": {"rev-vdW-DF2": [7.2, 8.1, 8.8], "r²SCAN+rVV10": [7.1, 8.0, 8.7], "optB88-vdW": [7.5, 8.4, 9.0], "RPBE": [7.1, 8.1, 8.7], "range": [0.4, 0.4, 0.3], "range_without_RPBE": [0.4, 0.4, 0.3]}}}, "in_rev-vdW-DF2": {"apart": {"Ta(Cp)*": "Ta to 5 Al", "Ta*": "Ta to 6 Al and 1 Ta", "(Cp)*": "C to 1 Al (×2)"}, "along_the_path": {"before": {"eV_against_the_top_on_the_structures_mesh": -2.54, "parting_Ta1–C10_Å": 2.39, "bonded": "Ta to 4 Al and 1 Ta"}, "top": {"eV_against_the_top_on_the_structures_mesh": 0.0, "parting_Ta1–C10_Å": 3.35, "bonded": "Ta to 5 Al and 1 Ta; C to 1 Al"}, "after": {"eV_against_the_top_on_the_structures_mesh": -0.47, "parting_Ta1–C10_Å": 4.75, "bonded": "Ta to 6 Al and 1 Ta; C to 1 Al (×2)"}}, "at_the_top": {"bonds_to_the_slab_Å": {"Ta1–Ta(s)": [2.51], "Ta1–Al(s)": [2.72, 2.73, 2.77, 2.78, 3.34], "C2–Al(s)": [2.2]}, "own_bonds_Å": {"C2–C4": 1.45, "C4–C6": 1.39, "C6–C8": 1.42, "C2–C10": 1.45, "C8–C10": 1.39}, "bader_charge_e": -1.07, "bader_charges_e": {"Ta1": -0.38, "C2": -0.45, "C4": -0.1, "C6": -0.04, "C8": -0.06, "C10": -0.1}, "work_function_eV": {"clean": 4.01, "with_it": 4.18}, "d_band_centre_of_the_bonded_atoms_when_clean_eV": 0.47, "largest_move_of_a_slab_atom_Å": 0.26, "wavenumbers_cm-1": "30i 58 67 73 106 112 156 168 243 581 594 669 724 764 797 810 837 868 956 985 1028 1047 1100 1224 1294 1351 1388 1454 2959 3055 3089 3110 3124", "structure_Å": "Ta1 0.00 0.00 1.09; C2 -3.68 -1.97 2.44; H3 -3.33 -2.99 2.62; C4 -5.02 -1.54 2.76; H5 -5.89 -2.19 2.81; C6 -5.00 -0.18 3.04; H7 -5.87 0.45 3.26; C8 -3.65 0.27 2.99; H9 -3.30 1.28 3.22; C10 -2.84 -0.81 2.67; H11 -1.74 -0.85 2.75; Ta(s) 0.14 0.02 -1.41; Al(s) -2.57 0.01 -1.03; Al(s) 1.50 -2.16 0.22; Al(s) -1.24 2.26 0.20; Al(s) -1.17 -2.23 0.07; Al(s) 1.47 2.18 0.19; Al(s) -3.93 -2.08 0.26"}}, "run_times": ["a search for a fragment's poses with the learned potential PET-MAD (95 atoms): 673 s on 16 vCPUs (AMD EPYC).", "a search for a step's saddles with the learned potential PET-MAD (95 atoms): 2,776 s on 16 vCPUs (AMD EPYC).", "rev-vdW-DF2 search for a saddle and its ends in our DFT code, with the learned potential PET-MAD choosing the steps, 2 runs (95 atoms): 915 to 1,162 s each on 16 vCPUs (AMD EPYC, Intel Xeon).", "rev-vdW-DF2 relaxation of a slab in our DFT code (84 atoms): 35 s on 16 vCPUs (AMD EPYC).", "rev-vdW-DF2 single point on a slab in our DFT code, with a search for lower electronic states, 3 runs (84 to 95 atoms): 18 to 343 s each on 16 vCPUs (AMD EPYC, Intel Xeon).", "r²SCAN+rVV10 single point on a slab in our DFT code, with a search for lower electronic states, 2 runs (84 to 95 atoms): 126 to 196 s each on 16 vCPUs (AMD EPYC).", "optB88-vdW single point on a slab in our DFT code, with a search for lower electronic states, 2 runs (84 to 95 atoms): 29 to 48 s each on 16 vCPUs (AMD EPYC).", "RPBE single point on a slab in our DFT code, with a search for lower electronic states, 2 runs (84 to 95 atoms): 28 to 51 s each on 16 vCPUs (AMD EPYC).", "searches for saddles and their ends with a learned potential, and not DFT (95 atoms): 12 s on one shared H100.", "rev-vdW-DF2 force constants of an adsorbate by finite differences in our DFT code, 2 runs (95 atoms): 530 to 574 s each on 16 vCPUs (AMD EPYC)."]}